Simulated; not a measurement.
{"formula": "NaLi2CuF6", "space_group": "R3", "property": "Bader charges", "method": {"name": "r²SCAN, with Bader's analysis of the density", "program": "our DFT code", "known_error": "In our tests on over 100 crystals, our DFT code's and VASP's mean charges of an element differed by 0.01 e in the median, and by about 0.3 e at most, in perchlorates, where our DFT code's match a calculation with all the electrons."}, "notes": ["A Bader charge is not an oxidation state: in a salt it's usually smaller, and in an alloy it also counts how the atoms share the space.", "Our own script averages the atoms' charges, and gives any maximum of the density on a bond between two like atoms of a non-metal or metalloid to those atoms.", "The remaining notes are on the crystal's structure and ground state.", "r²SCAN can choose the wrong magnetic order, or give one to a crystal that really has none."], "caution": "The crystal's structure or ground state is in some doubt; see the notes after the results.", "values": {"mean_charges_e": {"Na": 0.9, "Li": 0.92, "Cu": 1.75, "F": -0.75}, "mean_basin_volumes_Å3": {"Na": 7.6, "Li": 3.0, "Cu": 7.0, "F": 14.1}}, "structure": {"cell": {"a": 5.096, "c": 14.07}, "sites": [["Na", "3a", 0, 0, 0], ["Li", "3a", 0, 0, 0.2031], ["Li", "3a", 0, 0, 0.7177], ["Cu", "3a", 0, 0, 0.5138], ["F", "9b", 0.0182, 0.3464, 0.1097], ["F", "9b", 0.0628, 0.7015, 0.2641]], "relaxed_in": "r²SCAN", "starting_structure": "a calculated one from the Alexandria database"}, "ground_state": {"method": "r²SCAN", "program": "our DFT code", "energy_above_hull_meV_per_atom": 13, "magnetic_order": "ferromagnetic"}, "notes_on_the_results": {"notes": ["The remaining notes are on the crystal's structure and ground state.", "Without a U, the gap in r²SCAN of a compound with moments on an open d shell can be several times too narrow."]}, "run_times": {"this_property": ["Our DFT code, r²SCAN single point with Bader charges (10 atoms, 8×8×8 k-mesh, spin-polarised): 11 s on 16 vCPUs (AMD EPYC)."]}}